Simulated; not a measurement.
{"formula": "YCo2Si2", "space_group": "I4/mmm", "property": "electric field gradients and quadrupole couplings", "method": {"name": "r²SCAN", "program": "dft", "known_error": "In our tests on 74 crystals, 83 quadrupole couplings of various elements lay typically 10% from the measured ones, and within 25% four times in five, though small ones can be far off."}, "notes": ["The gradients are for atoms at rest. Vzz is the tensor's principal value of largest size. A coupling is the size of eQVzz/h, for the isotope's tabulated quadrupole moment Q (Stone, IAEA, INDC(NDS)-0833, 2021)."], "caution": "Some of these results are doubtful; see the notes after them.", "structure": {"cell": {"a": 3.851, "c": 9.734}, "sites": [["Y", "2a", 0, 0, 0], ["Co", "4d", 0, 0.5, 0.25], ["Si", "4e", 0, 0, 0.3703]], "relaxed_in": "r²SCAN", "starting_structure": "a calculated one from the Materials Project"}, "values": {"sites": {"Y": {"Vzz_1e21_V_per_m2": -2.3, "asymmetry": 0.0}, "Co": {"Vzz_1e21_V_per_m2": -3.83, "asymmetry": 0.0, "Vzz_axis": "along c", "isotope": "59Co", "quadrupole_coupling_size_MHz": 38.9, "highest_NQR_line_MHz": 8.34}, "Si": {"Vzz_1e21_V_per_m2": 2.15, "asymmetry": 0.0}}}, "ground_state": {"method": "r²SCAN", "program": "dft", "energy_above_hull_meV_per_atom": 0, "magnetic_order": "none"}, "notes_on_the_results": {"notes": ["By Löwdin's projections, Co's d orbitals hold 8.01 electrons, and dxy + dx²−y² − (dxz + dyz)/2 − dz² is −0.15, with z along the axis of Vzz. These counts move charge from anions to cations, so they compare only between sites with like neighbours, and to about 0.03 electron. A positive imbalance makes Vzz more positive, but uneven p orbitals, which aren't counted, often outweigh it.", "At Y and Si, a coarser mesh of k-points may change the gradient by up to a quarter, or by 0.04 × 10²¹ V/m² where it is small."]}, "run_times": {"this_property": ["r²SCAN single point with electric field gradients, 2 runs (5 atoms): 11 s (3,087 k-points) and 16 s (5,400 k-points) on 4 vCPUs (AMD EPYC).", "r²SCAN single point (5 atoms, 1,200 k-points): 10 s on 4 vCPUs (Intel Xeon).", "Together these used 2.5 vCPU-minutes."]}}